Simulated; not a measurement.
{"formula": "SrCu2O2", "space_group": "I4_1/amd", "property": "point defect", "of": {"defect": "Cl on O's site"}, "method": {"name": "r²SCAN supercell at one k-point, searched from several starting structures in PBEsol, corrected for its size, and set against HSE06's band edges", "program": "VASP 6.6.1, with our DFT code for the band edges and the permittivity, and pydefect 0.10.1 for the correction", "known_error": "Twenty donors' levels were 0.15 eV from measured ones on average, but the seven deeper than 0.1 eV were 0.4 off and the worst 1.4; formation energies were 0.5 eV off for Schottky and Frenkel pairs, nearly all in halides, and a like calculation of neutral oxygen vacancies was 0.8 eV off."}, "notes": ["Charges from +1 to −3 were calculated, in a supercell of 50 atoms whose images lie 9.8 Å apart. There, at one mean-value k-point, away from Γ, VASP relaxed 15 defect structures with PBEsol, and then, with r²SCAN, the best at each charge that the defect held. A relaxation stops, often at its first step in the second functional, once it is predicted to gain under 4 meV more in the first or 8 meV in the second, and that gain is counted. One that runs out of steps may have up to 50 meV left. The size correction (after Kumagai and Oba) uses a static permittivity of 8.8 to 15.9 by axis.", "Only the nearest neighbours are listed, so longer bonds may be left out.", "The remaining notes are on the crystal's structure and ground state.", "r²SCAN binds monovalent Cu in oxides too weakly against divalent Cu and the metal, by about 0.1 eV for each Cu atom in our test against measurement. So it makes Cu₂O unstable against CuO and Cu, though the real one is stable.", "r²SCAN puts Cu's and Ag's filled d levels too high, so such a compound's gap is typically 0.8 to 1.5 eV too narrow, and can close."], "caution": "Some of these results are doubtful; see the notes after them.", "values": {"stable_charges": null, "transition_levels": null, "formation_energy_with_fermi_level_at_valence_band_top_eV": null, "formation_energy_with_fermi_level_in_mid_gap_eV": null}, "structure": {"origin_choice": 2, "cell": {"a": 5.459, "c": 9.795}, "sites": [["Sr", "4a", 0, 0.75, 0.125], ["Cu", "8d", 0, 0, 0.5], ["O", "8e", 0, 0.25, 0.1251]], "relaxed_in": "r²SCAN", "starting_structure": "a calculated one from the Materials Project"}, "ground_state": {"method": "r²SCAN", "program": "our DFT code", "energy_above_hull_meV_per_atom": 29, "magnetic_order": "none"}, "notes_on_the_results": {"notes": ["The band edges are HSE06's, by our DFT code, 3.2 eV apart. Aligned by the mean electrostatic potential, HSE06's valence-band top lies 0.92 eV below r²SCAN's, and its conduction-band bottom 0.12 eV above r²SCAN's, whose gap is 2.15 eV with the supercell's settings. Unless it is said below, a deep level stays put while those edges move, so its depth changes by that edge's shift.", "The defect's levels aren't settled, since at a charge of −3 the whole cell rearranged. Started from the same rearrangement, the perfect supercell gains nothing that matters in PBEsol, so the rearrangement is the defect's own, and reaches too far for this cell.", "The study goes on without counting those runs of the defect, so none of the numbers below is settled. As the Fermi level rises through the gap, the defect's charge goes from +1 to −1, then −3. (+1/−1) isn't settled: at a charge of 0, the search for a trapped electron found only one that has at most a quarter of its orbital on any one atom, and whose depth this method can't give. Such a carrier can still be a small polaron that one atom shares with its neighbours. By r²SCAN or r²SCAN+rVV10, with the self-interaction taken out, most that we examined had over two thirds of their orbital on seven atoms. Whatever that state's energy, the charges +1 and −1 cross 2.50 eV above the valence-band top and 0.69 eV below the conduction-band bottom, so the donor level is at least that deep. The charge of −1 may not be stable at all, since the state at a charge of 0 may lie lower. (−1/−3) lies 3.16 eV above the valence-band top and 0.03 eV below the conduction-band bottom. It takes more than one electron at once, but there the charge −2 lies 0.06 eV higher, so near that a negative U isn't shown.", "At a charge of +1, it has 2 Cu at 2.19 Å and 3 Sr at 2.76 to 2.98 Å, where O had 2 Cu at 1.83 Å and 3 Sr at 2.45 to 2.73 Å, and 2 Cu atoms have moved 0.8 Å away from the defect's site. At a charge of −1, it has 3 Cu at 2.37 to 2.65 Å and 3 Sr at 2.68 to 2.98 Å, where O had 2 Cu at 1.83 Å and 3 Sr at 2.45 to 2.73 Å (of which 1 Cu is now 3.22 Å away), and lies 1.1 Å off the site, and 2 Cu atoms have moved 0.9 Å off their sites. At a charge of −3, it has 3 Cu at 2.31 to 2.58 Å and 3 Sr at 2.77 to 3.10 Å, where O had 2 Cu at 1.83 Å and 3 Sr at 2.45 to 2.73 Å (of which 1 Cu is now 3.28 Å away), and lies 1.3 Å off the site, and 3 Cu atoms have moved 0.8 to 1.0 Å off their sites.", "Formation energy, not settled: 2.76 eV with the Fermi level in mid-gap (1.16 eV at the valence-band top and 2.93 eV at the conduction-band bottom), under the conditions of growth that favour the defect most, with chemical potentials, counted from the elements at 0 K, of −2.20 eV for Cl and −1.62 eV for O, in equilibrium with elemental Cu and solid Sr₃Cu₂O₄Cl₂ from Alexandria. These energies put the crystal 29 meV per atom above its competing phases of other formulas, which is within the functional's error, so it is taken as level with them, which narrows the chemical potentials' range or fixes them.", "At a charge of −3 at least one starting structure didn't settle, or rearranged the whole cell, and is left out. That near the conduction-band bottom, and at so high a charge, (−1/−3) may not lie in the gap at all, given the error of the correction for the cell's size.", "These further numbers aren't settled. A state at a charge of 0 isn't counted, since a carrier might trap itself more deeply. Another state at a charge of −3 isn't counted, since the whole cell rearranged. If they are counted, then by r²SCAN's own states, at +1, 0, −1, −2 and −3, (+1/0) lies 0.80 eV below the conduction-band bottom, (0/−1) lies 0.58 eV below the conduction-band bottom and (−1/−3) lies 0.31 eV below the conduction-band bottom. At a charge of 0 the search for a trapped electron found one that is bound by 1.14 eV, but only 16% of it lies on its leading atom. The distortion that traps the electron costs 0.46 eV, so that its light would peak at 1.59 eV."]}, "run_times": {"this_property": ["Our DFT code, r²SCAN single point (10 atoms, 75 k-points): 5 s on 4 vCPUs (Intel Xeon Platinum 8488C).", "Our DFT code, HSE06 single point (10 atoms, 75 k-points): 12 s on 16 vCPUs (AMD EPYC).", "Our DFT code, r²SCAN single point with band energies (10 atoms, 147 k-points, bands at 4 k-points): 7 s on 4 vCPUs (AMD EPYC).", "Our DFT code, r²SCAN DFPT Γ-point phonons, permittivity and Born charges with their ground state (10 atoms, 5×5×5 k-mesh, further k-points of its own for the field's response): 24 s on 16 vCPUs (AMD EPYC).", "pydefect, finite-size charge corrections, 23 runs: 2 to 3 s each on 4 vCPUs, summing to 51 s.", "Its runs, timed or not, include those on the perfect crystal, and any on an element, but not those behind its hull of competing phases."]}}